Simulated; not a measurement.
{"formula": "BaVS3", "space_group": "Cmc2_1", "property": "surface energy and band edges", "of": {"face": "(1 1 0)", "termination": "Ba, with S at 0.22 Å beneath it as cut"}, "method": {"name": "r²SCAN on a slab", "program": "dft"}, "notes": ["The cut breaks 20.2 Ba–S (3.28 to 3.63 Å) bonds per nm², for the two new faces together.", "The slab is bare and stoichiometric. A learned potential (PET-OMat) chose its cut and starting positions, from which r²SCAN relaxed it.", "The remaining notes are on the crystal's structure and ground state.", "r²SCAN can choose the wrong magnetic order, or give one to a crystal that really has none."], "caution": "Some of these results are doubtful; see the notes after them.", "structure": {"cell": {"a": 6.791, "b": 11.896, "c": 5.778}, "sites": [["Ba", "4a", 0, 0.1653, 0], ["V", "4a", 0, 0.4595, 0.3005], ["S", "4a", 0, 0.3039, 0.4879], ["S", "8b", 0.2332, 0.4354, 1.0026]], "relaxed_in": "r²SCAN", "starting_structure": "a measured one from the Crystallography Open Database", "slab": {"atoms": 20, "thickness_A": 11.8, "surface_cell": {"a": 5.78, "b": 6.85, "gamma": 90.0}}}, "values": {"surface_energy_J_per_m2": null, "ionisation_energy_eV": null, "electron_affinity_eV": null}, "ground_state": {"method": "r²SCAN", "program": "dft", "energy_above_hull_meV_per_atom": 15, "magnetic_order": "antiferromagnetic", "kind_of_order_is_decided_in_this_method": false}, "notes_on_the_results": {"notes": ["More than 3.5 Å below the face, neighbouring atoms move 0.6 Å against each other as the slab relaxes, so it may no longer be a piece of this crystal. So its figures are unreliable, and none is given as a value.", "The remaining notes are on the crystal's structure and ground state.", "Its volume ends 7% larger than in the measured structure from which it began, which is beyond the usual error.", "The magnetic order is undecided, since the lowest states are too close to rank with confidence.", "The gap depends on the order: in r²SCAN and on the same k-points, another state, with a net moment of 1.0 μB per formula unit, has a gap that is 0.05 eV narrower.", "Without a U, the gap in r²SCAN of a compound with moments on an open d shell can be several times too narrow."], "on_the_method": {"known_error": "None applies, since it gives no value."}}, "run_times": {"this_property": ["The learned potential PET-OMat, first guess at the structure, which DFT may not use (20 atoms): 12 s on 4 vCPUs (AMD EPYC).", "The learned potential PET-OMat, screening and relaxations of candidate slabs, 5 runs: from 38 s (at most 96 atoms, 1 face) to 4.7 min (at most 96 atoms, 11 faces) on 16 vCPUs (AMD EPYC), summing to 9.6 min.", "r²SCAN relaxation in a fixed cell, 5 runs (spin-polarised, cell with vacuum): from 53 s (40 atoms, 8 k-points, 6 steps) to 10 min (60 atoms, 6 k-points, 18 steps) on 16 vCPUs (AMD EPYC), summing to 19 min.", "r²SCAN relaxation in a fixed cell (100 atoms, 15 k-points, spin-polarised, cell with vacuum, 12 steps): 16 min on 32 vCPUs (AMD EPYC).", "r²SCAN single point, 9 runs (spin-polarised): from 19 s (20 atoms, 75 k-points) to 18 min (100 atoms, 12 k-points, cell with vacuum) on 16 vCPUs (AMD EPYC), summing to 24 min.", "r²SCAN single point, 3 runs (35 k-points, spin-polarised, cell with vacuum): from 4.5 min (60 atoms) to 15 min (100 atoms) on 32 vCPUs, summing to 30 min.", "r²SCAN single point with band energies, 2 runs (spin-polarised): 14 s (20 atoms, 48 k-points, bands at 1 k-point) and 3.0 min (60 atoms, 15 k-points, bands at 18 k-points, cell with vacuum) on 16 vCPUs (AMD EPYC).", "r²SCAN single point with band energies (20 atoms, 18 k-points, bands at 1 k-point, spin-polarised): 26 s on 4 vCPUs (AMD EPYC).", "r²SCAN single point with band energies (100 atoms, 35 k-points, bands at 17 k-points, spin-polarised, cell with vacuum): 22 min on 32 vCPUs (Intel Xeon).", "HSE06 single point with band energies (20 atoms, 18 k-points, bands at 1 k-point, spin-polarised): 59 s on 16 vCPUs (AMD EPYC).", "HSE06 single point (40 atoms, 6 k-points, spin-polarised, cell with vacuum): 66 min on 16 vCPUs (AMD EPYC).", "Together these used 69 vCPU-hours.", "These runs were for 3 cuts of its faces together."]}}